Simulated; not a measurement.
{"formula": "CsCrCl3", "space_group": "C2/c", "property": "magnetocrystalline anisotropy and orbital moments", "method": {"name": "r²SCAN with spin–orbit coupling, in the projected form, by second variation, without the spins' canting", "program": "dft", "known_error": "Our tests hardly cover such a crystal, and so don't give its error. r²SCAN has no unique form for spins that can tilt. On 60 random magnets with small cells, in the DFT code but with older PAW data and coarser k-meshes, the spin–orbit part in its multicollinear form, which we trust less, differed from the projected form's by a median of 21%, and had the other sign for 6."}, "notes": ["These values belong to the calculated collinear order, which may well not be the real one, and another order would have others.", "An element's sites are numbered as they come in the structure.", "The remaining notes are on the crystal's structure and ground state.", "In our tests on five chlorides and bromides, the gap in r²SCAN with a U was up to 1.5 eV too narrow.", "r²SCAN+U+rVV10 can choose the wrong magnetic order, or give one to a crystal that really has none.", "With a U, an order of the d orbitals can distort a crystal far more than it really does."], "caution": "Some of these results are doubtful; see the notes after them.", "structure": {"cell": {"a": 7.249, "b": 12.277, "c": 6.157, "beta": 92.75}, "sites": [["Cs", "4e", 0, 0.3367, 0.25], ["Cr", "4a", 0, 0, 0], ["Cl", "4e", 0, 0.8464, 0.25], ["Cl", "8f", 0.2431, 0.0842, 0.2181]], "relaxed_in": "r²SCAN+U+rVV10 (U = 1 eV on Cr)", "starting_structure": "a calculated one from the Materials Project"}, "values": {"anisotropy_constant_MJ_per_m3": 0.18, "anisotropy_energy_meV_per_magnetic_atom": 0.16, "easy_axis": "[1 0 −0.79]", "hard_axis": "[0.59 0 1]", "direction_is_clear_of_the_known_error": null, "orbital_moments_μB": {"spins along [1 0 −0.79]": {"Cr": -0.022}, "spins along b": {"Cr": -0.013}}}, "ground_state": {"method": "r²SCAN+U+rVV10", "program": "dft", "energy_above_hull_meV_per_atom": 0, "magnetic_order": "antiferromagnetic"}, "notes_on_the_results": {"notes": ["In the calculated order, spins are opposed in all of the Cr–Cr pairs at 3.08 Å. The real crystal's pattern can be another.", "These values may be far off, even in sign, since it is an insulator whose Cr has 4 of one spin's d orbitals, and none of the other's, over 80% full.", "Spin–orbit coupling is added to the collinear state by second variation. In r²SCAN the spin moments within atomic spheres are Cr ±3.39, Cl2 ±0.03 μB. This calculation leaves out the U, so its moments and gap differ from the ground state's. Without spin–orbit coupling, and on a rough k-mesh, the gap is about 1.1 eV.", "The easiest direction comes out as [1 0 −0.79]. Spins along b cost 0.156 meV per magnetic atom more, and along [0.59 0 1], the hardest, 0.329. The barrier between the first two is K = 0.182 MJ/m³. In our tests on insulators semilocal functionals have missed by as much as this K, so which direction is easiest is in some doubt.", "In meV per magnetic atom, the energy along b less that along [1 0 −0.79] is made of +0.178 from spin–orbit coupling in second variation and −0.022 from the dipolar fields between the atoms (without a sample's shape). Half the change in each element's spin–orbit energy is Cs +0.000, Cr +0.195, Cl −0.016. That splits what two elements cause together equally between them, and would add up to the first part if second order were exact.", "Orbital moments are means over a site's atoms, projected on orthogonalised (Löwdin) atomic orbitals, in second variation, and positive where parallel to the atom's spin.", "The dipolar part is summed over the spin density of the run without spin–orbit coupling. It leaves out each atom's field on itself, taking an atom to be all the points that lie nearest to it. With touching spheres as the atoms, it would be −0.019 meV per magnetic atom, in place of −0.022.", "In its projected form, r²SCAN sees the spin density only along the direction that is being tested, so a tilt of the spins away from that direction has no exchange field. Symmetry lets the spins cant when they lie along some of these directions. The projected form leaves out the energy of that canting, which can exceed the whole anisotropy, and reverse its sign. Second variation in the multicollinear form, which includes canting but can also give an ion a false anisotropy, above all one of spin ½, would make the whole energy along b less that along [1 0 −0.79] +0.144 meV per magnetic atom, in place of +0.156.", "The finest k-mesh has 288 points, with a smearing of 0.05 eV. The directions are compared by their free energies at that smearing. The PAW data and the cutoff, of 528 eV, are the defaults of the DFT code.", "The anisotropy is for 0 K, and includes the dipolar energy. We haven't tested the orbital moments against measurements. The anisotropy belongs to the distorted crystal, and can be quite different in space group P6_3/mmc, with which the relaxation began.", "The remaining notes are on the crystal's structure and ground state.", "The crystal's relaxation began in space group P6_3/mmc with 10 atoms in the primitive cell, and didn't keep that symmetry."]}, "run_times": {"this_property": ["r²SCAN single point (10 atoms, 36 k-points, spin-polarised): 18 s on 4 vCPUs (Intel Xeon).", "NumPy and SciPy, dipolar sum over the spin density: 9 s on 4 vCPUs (Intel Xeon).", "r²SCAN single point with force-theorem magnetic anisotropy, continued from the converged state, 3 runs (10 atoms, 36 k-points, spin-polarised): from 53 s to 3.3 min (288-point k-mesh for the non-self-consistent bands) on 4 vCPUs (Intel Xeon), summing to 6.8 min.", "Together these used 29 vCPU-minutes."]}}